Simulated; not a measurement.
{"formula": "ZnMn2O4", "space_group": "I4_1/amd", "property": "the optical frequencies, with the atoms that move in each", "method": {"name": "lattice dynamics at Γ, starting from the crystal as relaxed in r²SCAN+D3", "program": "our DFT code", "run_in": "r²SCAN+D3", "as_run": ["Our DFT code calculated the vibrations at Γ from displacements in r²SCAN+D3, for the relaxed crystal, in its magnetic order and averaged over that order's domains."], "in_general": "The harmonic frequencies at the zone centre of the primitive cell are calculated in the ground state's own method and magnetic order, for a metal or an insulator. They leave out the longitudinal shift, anharmonicity and the rest of the zone, so they can't show that a crystal is stable. Against 15 or more crystals' measurements, r²SCAN's and HSE06's highest frequency was typically 2 or 3% off, more if soft. Our DFT code gives the force constants, or VASP the forces on displaced atoms, from which our own scripts take them. The scripts impose the crystal's symmetry and the acoustic sum rule, and find the modes."}, "notes": ["Our DFT code calculated the vibrations at Γ from displacements in r²SCAN+D3, for the relaxed crystal, in its magnetic order and averaged over that order's domains."], "structure": {"origin_choice": 2, "cell": {"a": 5.688, "c": 9.223}, "sites": [["Zn", "4a", 0, 0.75, 0.125], ["Mn", "8d", 0, 0, 0.5], ["O", "16h", 0, 0.0239, 0.2546]], "relaxed_in": "r²SCAN+D3", "starting_structure": "a measured one from the Crystallography Open Database"}, "values": {"lowest_optical_vibration_at_Γ_in_cm⁻¹": 126, "highest_vibration_at_Γ_without_the_longitudinal_shift_in_cm⁻¹": 681}, "notes_on_the_results": {"notes": ["Optical vibrations at Γ in cm⁻¹, each with the element that has the largest share of its kinetic energy: 126 (×2, 70% Mn), 160 (×2, 61% Mn), 169 (85% Zn), 170 (×2, 91% Zn), 175 (55% Zn), 208 (98% Mn), 222 (83% Mn), 252 (×2, 43% Mn), 273 (91% Mn), 285 (72% O), 298 (×2, 95% O), 315 (100% O), 363 (86% O), 366 (×2, 67% O), 381 (69% Mn), 382 (54% Mn), 382 (100% O), 397 (100% O), 452 (64% O), 477 (83% O), 491 (×2, 96% O), 503 (×2, 67% O), 531 (91% O), 590 (×2, 100% O), 609 (80% O), 618 (×2, 72% O), 636 (98% O), 667 (87% O), 681 (100% O). In a polar crystal these are the transverse frequencies.", "Each element's frequency in cm⁻¹, if one of its atoms moved in every primitive cell, all in step, with the other atoms held, as a root mean square over sites and directions: Zn 203, Mn 312 and O 469. The root mean square of all the frequencies at Γ, with the three acoustic ones as zero, is 399 cm⁻¹."]}, "run_times": {"this_calculation": ["Our DFT code, r²SCAN+D3 finite-difference Γ-point phonons with their ground state (14 atoms, 144 k-points, spin-polarised): 5.0 min on 16 vCPUs (AMD EPYC)."]}}